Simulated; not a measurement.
{"formula": "BaAu(HF2)F4", "space_group": "P-1", "property": "Mössbauer parameters", "of": {"nucleus": "197Au"}, "method": {"name": "r²SCAN", "program": "dft", "known_error": "Those of linear gold(I) were 11 to 38% too small, and those of square-planar gold(III) up to 1.9 mm/s off, most of all where the measured one is near zero."}, "notes": ["Spin–orbit coupling is left out, which can move the gradients at and beside Au. In our tests it moved some heavy elements' by next to nothing, and Bi's in Bi₂Se₃ by over half.", "The remaining notes are on the crystal's structure and ground state.", "In our tests on compounds of Rh, Ir, Pd, Pt or Au with oxygen or a halogen, the gap in r²SCAN was typically 30 to 50% narrower than HSE06's, which may itself be too wide.", "With spin–orbit coupling a gap in r²SCAN is usually too narrow, so it needn't be nearer the real one than the gap without."], "values": {"sites": {"Au": {"isomer_shift_mm_per_s": null, "quadrupole_splitting_mm_per_s": -2.01, "Vzz_1e21_V_per_m2": -18.1, "asymmetry": 0.52, "Vzz_axis": "at 88° to its shortest bond (to F)"}}}, "structure": {"cell": {"a": 4.615, "b": 5.029, "c": 6.28, "alpha": 97.32, "beta": 110.77, "gamma": 90.72}, "sites": [["Ba", "1a", 0, 0, 0], ["Au", "1h", 0.5, 0.5, 0.5], ["H", "1e", 0.5, 0.5, 0], ["F", "2i", 0.144, 0.581, 0.2452], ["F", "2i", 0.2619, 0.1694, 0.469], ["F", "2i", 0.4835, 0.717, 0.9643]], "relaxed_in": "r²SCAN", "starting_structure": "a calculated one from the Alexandria database"}, "ground_state": {"method": "r²SCAN", "program": "dft", "energy_above_hull_meV_per_atom": 11, "magnetic_order": "none"}, "notes_on_the_results": {"notes": ["The parameters are for atoms at rest. Velocities are for the γ ray of 77.3 keV. The splitting has the sign of eQVzz, for the ground level's tabulated quadrupole moment Q of +547 mb (Stone, IAEA, INDC(NDS)-0833, 2021).", "At Au the isomer shift comes out as −0.35 mm/s.", "By Löwdin's projections in the DFT code, Au's d orbitals hold 8.83 electrons, and dxy + dx²−y² − (dxz + dyz)/2 − dz² is −0.89, with z along the axis of Vzz. These counts move charge from anions to cations, so they compare only between sites with like neighbours, and to about 0.03 electron. A positive imbalance makes Vzz more positive, but uneven p orbitals, which aren't counted, often outweigh it.", "The isomer shift is against a source in Pt, from the density at the nucleus by a straight line that is fitted to the measured shifts of 12 sites. It misses those by nearly a fifth of their range, so the shift isn't given as a value."]}, "run_times": {"this_property": ["r²SCAN single point with electric field gradients (9 atoms, 320 k-points): 41 s on 4 vCPUs (Intel Xeon).", "r²SCAN single point (9 atoms, 320 k-points): 16 s on 16 vCPUs (Intel Xeon).", "Together these used 7.0 vCPU-minutes."]}}